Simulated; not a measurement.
{"property": "capture of carriers at a defect's level", "host": "monoclinic HfO₂", "formula": "HfO2", "space_group": "P2_1/c", "defect": "Sc on a site of Hf next to Ti on a site of Hf", "symbol": "Sc_Hf–Ti_Hf", "level": "(-1/-2)", "series": ["Capture at the levels of Sc_Hf–Ti_Hf in monoclinic HfO₂", "Capture at the (-1/-2) level of Sc_Hf in monoclinic HfO₂, alone and with a neighbouring defect", "Capture at the (-1/-2) level of Ti_Hf in monoclinic HfO₂, alone and with a neighbouring defect"], "method": "Every value is calculated by DFT, and not measured, in our plane-wave PAW DFT code. Each is under its method's name: the screened hybrid HSE06; DD-r²SCAN, which is r²SCAN with a share of 1/ε∞ = 0.22 of unscreened exact exchange; the middle-range hybrid HISS; or plain r²SCAN, whose gap is too narrow. The cell has 144 sites, on r²SCAN's lattice, with one mean-value k-point and smooth cutoffs centred on 510 eV (HSE06 and HISS) and 540 eV (DD-r²SCAN and r²SCAN). Each charge's start came from a search of many sites, shapes and spins in r²SCAN and HSE06, on an earlier build. HSE06 relaxed those starts. To find two states that a downhill path joins, one charge's structure is then given the other charge and relaxed. Each method relaxed both states at those spins, and followed each along the line through the minima, with closed shells kept unpolarised. Lower electronic states were searched for at both minima's structures, and not at the other points. The points take a looser SCF tolerance than the default, which moved a test's energy by under 0.2 meV. Where the carrier leaves its orbital on the defect, the difference of the two curves is extended as a straight line. Levels have Kumagai and Oba's correction (Phys. Rev. B 89, 195205), and count from that method's own band edges. The ions beyond the cell are added, as a second vibration that a point charge displaces, to the relaxation energies, Huang–Rhys factors, light, barriers and cross-sections. Cross-sections follow Alkauskas, Yan and Van de Walle (Phys. Rev. B 90, 075202), on each method's anharmonic curves. All take HSE06's electron–phonon coupling with the bands within 26 meV of the edge, uncorrected for the cell's charge, and a point charge's Sommerfeld factor at HSE06's harmonic mean mass. That analysis is by our own code. There is no spin–orbit coupling, dispersion term, vibrational entropy or narrowing of the gap by vibrations.", "lab_check": {"result": "This kind missed most of the marks that were set before it was compared with measurements. Only its levels passed. The figures are HSE06's, mostly for Si, Ge and GaN, and no gate oxide or silicon nitride was checked.", "levels": "Passed in HSE06 and DD-r²SCAN, and missed in the other two. 55 of 57 were found, and missed by 0.13 eV on average (10% of the gap), and by up to 0.67. DD-r²SCAN's missed by 0.13, HISS's by 0.18 and r²SCAN's by 0.28. Differences within a host missed by 0.14 eV, which is 90% of their mean size, though those over 0.2 eV had the right sign in 93% of pairs. The only three in oxides (Ga₂O₃ and ZnO) were all about 0.4 eV too shallow (34 to 71% of their depth). HSE06's gaps of GaN and AlN are 8% too narrow, and the other hybrids' 5 to 16% too wide. Oxides' gaps may be further off.", "relaxation_energies": "Missed. 20 were too large by 0.17 eV on average (53% of the measured mean), as an offset and not a factor, and the other hybrids' were larger still. In GaN about 0.07 eV of that comes from how the measured ones are defined. Changes within a host were good to 28%, and those over 0.1 eV had the right sign in 96% of pairs. Ten phonon energies were 37% too low, largely as they leave out the ions beyond the cell.", "light": "Missed. All 16 energies were too low, by 0.45 eV on average (17%; DD-r²SCAN's missed by 12% and HISS's by 11%) and by up to 1.3 in ZnO, though changes over 0.2 eV within a host all had the right sign. Ten widths in GaN were within 11% on average, but their order was unreliable.", "cross_sections": "Missed badly. 30 of 44 got a value. The 16 that release under three times their relaxation energy were off by a median factor of 10, and by up to 10⁵. The other 14 were off by a median factor of about 6,000, and by up to 10¹⁰ or more, nearly all too low, as were all 7 at attractive centres.", "barriers": "Missed. The cross-sections' own had a value for only 11, which missed by 0.02 eV on average, or as much as their size. Of the 16 classical barriers on the curves, 8 were under 0.1 eV, and the rest were 0.12 to 2.3 eV. So a high barrier or a small cross-section here doesn't show that the real capture is slow."}, "known_error": "A random sample, of 69 levels of 25 defects, was repeated in HSE06 in a cell about twice as large, at one k-point. In gaps over 2 eV the levels moved by 0.3% of the gap on average, the relaxation energies by 1.5% of their mean and the barriers by 5% of theirs. In narrower gaps those were 1.3%, 7% and 27%, the last mostly in a few cases. Cross-sections typically moved under twofold, but at worst by over 10⁵ (in Ge). By the later, fuller set of those repeats, about one in nine distances between the minima, and one in seven Huang–Rhys factors, moved by 10% or more. Searching 26 crossings in all coordinates changed their barriers by about 20% of their mean, and lowered 5 by over 0.1 eV. In a small cell, VASP's HSE06 repeated 172 sums of the two relaxation energies to 0.3% of their mean in the wider gaps, and to 0.5% in the narrower. In one more it ended in another electronic state, and was 55% higher. A barrier that rests on an extended curve is rough. Searching 61 defects again, with three times the random moves, found a lower state at 7 of their 183 stable charges (4%).", "definitions": "Q is the mass-weighted distance along the straight line from the higher charge's minimum (x = 0) to the lower's (x = 1). A charge's relaxation energy is its energy at the other's structure above its own minimum. Its phonon energy is from the cell's curvature along Q about that minimum, and its Huang–Rhys factor counts the phonons in its relaxation. A barrier on the curves is the least classical energy at which the two states meet, with the carrier at its band's edge. Tunnelling or a crossing off the line can make a real activation energy far lower, and a repulsive centre's field adds to it. Marcus's is (released − λ)²/4λ, for the mean relaxation energy λ, where the two are within twofold. A capture is inverted if it releases more than the final charge's relaxation energy. Light's energies are vertical ones, between the level and that band's edge. They're given where they lie in the gap and both charges keep the carrier on the defect, and don't show that it glows. A width is at half height, for a Gaussian. It takes one vibration along the line for all those in the cell, and so is narrower than they would give wherever soft and stiff ones both take part. A cross-section is for direct capture by many phonons alone, into one final structure, and is the coefficient over √(3kT/m), with the density-of-states mass. It leaves out capture through excited or hydrogen-like states, other vibrations, Auger capture and light, so a real one can be far larger. The carrier is taken to be in its band, though many oxides trap holes by themselves. A host's atom between the sites, with an empty site beside it, has sometimes just swung aside by about 1 Å, with its bonds whole. A small v is a vacancy.", "notes_with_values_in_HSE06_unless_they_name_another_method": ["In this host HSE06 traps a hole with no defect, about 0.11 eV from its band's edge. So a defect binds one only by as much as its level is deeper than that.", "Some of these results are doubtful; see the notes after them."], "band_gap_eV": {"HSE06": 5.72, "DD-r²SCAN": 6.58, "HISS": 6.58, "r²SCAN": 4.59}, "level_above_valence_band_eV": {"HSE06": 4.04, "DD-r²SCAN": 4.35, "HISS": 4.22, "r²SCAN": 3.6}, "distance_between_the_minima_u½Å": {"HSE06": 1.56, "DD-r²SCAN": 1.6, "HISS": 1.6, "r²SCAN": 1.47}, "longest_move_of_an_atom_Å": {"HSE06": 0.12, "DD-r²SCAN": 0.13, "HISS": 0.12, "r²SCAN": 0.11}, "part_of_each_relaxation_energy_from_ions_beyond_the_cell_eV": 0.28, "states": [{"charge": -1, "net_spin_μB": 0, "structure_in_HSE06": "One Sc lies on a 7-fold site of Hf, with 7 O at 2.05 to 2.30 Å. Those two atoms are 3.78 Å apart.", "relaxation_energy_eV": {"HSE06": 1.03, "DD-r²SCAN": 1.07, "HISS": 1.14, "r²SCAN": 0.91}, "phonon_energy_meV": {"HSE06": 53, "DD-r²SCAN": 53, "HISS": 56, "r²SCAN": 51}, "Huang_Rhys_factor": {"HSE06": 17.0, "DD-r²SCAN": 18.0, "HISS": 19.0, "r²SCAN": 16.0}}, {"charge": -2, "net_spin_μB": 1, "structure_in_HSE06": "One Sc lies on a 7-fold site of Hf, with 7 O at 2.04 to 2.36 Å. One Ti lies on a 7-fold site of Hf, with 7 O at 1.96 to 2.35 Å. Those two atoms are 3.80 Å apart.", "relaxation_energy_eV": {"HSE06": 1.07, "DD-r²SCAN": 1.12, "HISS": 1.19, "r²SCAN": 0.9}, "phonon_energy_meV": {"HSE06": 51, "DD-r²SCAN": 51, "HISS": 53, "r²SCAN": 49}, "Huang_Rhys_factor": {"HSE06": 19.0, "DD-r²SCAN": 20.0, "HISS": 21.0, "r²SCAN": 16.0}}], "electron_capture": {"reaction": "Sc_Hf–Ti_Hf(-1) + e⁻ → Sc_Hf–Ti_Hf(-2)", "centre": "repulsive", "energy_released_eV": {"HSE06": 1.68, "DD-r²SCAN": 2.23, "HISS": 2.35, "r²SCAN": 0.99}, "barrier_rests_on_an_extended_curve_in": "r²SCAN", "barrier_on_the_curves_eV": {"HSE06": 0.09, "r²SCAN": 0.0}, "Marcus's_barrier_eV": {"HSE06": 0.09, "DD-r²SCAN": 0.29, "HISS": 0.3, "r²SCAN": 0.0}, "emitted_light_eV": {"HSE06": 0.61, "DD-r²SCAN": 1.11, "HISS": 1.16, "r²SCAN": 0.09}, "its_width_at_0_K_eV": {"DD-r²SCAN": 0.62, "HISS": 0.65}, "absorbed_light_that_frees_the_carrier_eV": {"HSE06": 2.71, "DD-r²SCAN": 3.3, "HISS": 3.49, "r²SCAN": 1.9}, "direct_multiphonon_cross_section_at_300_K_cm²": {"HSE06": 1.3e-17, "DD-r²SCAN": 3e-19, "HISS": 3e-19, "r²SCAN": 8.1e-17}, "its_range_among_the_hybrids_in_decades": 1.6, "in_HSE06": {"coupling_eV_per_u½Å": 0.039, "coupling_taken_at": "Sc_Hf–Ti_Hf(-2)", "Sommerfeld_factor_at_300_K": 0.009, "coefficient_at_300_K_cm³_per_s": 1.2e-10, "cross_section_cm²": {"150 K": 2.6e-18, "450 K": 3.2e-17}, "its_activation_energy_near_300_K_eV": 0.06}}, "hole_capture": {"reaction": "Sc_Hf–Ti_Hf(-2) + h⁺ → Sc_Hf–Ti_Hf(-1)", "centre": "attractive", "energy_released_eV": {"HSE06": 4.04, "DD-r²SCAN": 4.35, "HISS": 4.22, "r²SCAN": 3.6}, "barrier_on_the_curves_eV": {"HSE06": "over 2.5", "DD-r²SCAN": "over 2.5", "HISS": "over 2.5"}, "Marcus's_barrier_eV": {"HSE06": 2.12, "DD-r²SCAN": 2.42, "HISS": 2.01, "r²SCAN": 1.99}, "emitted_light_eV": {"HSE06": 3.01, "DD-r²SCAN": 3.28, "HISS": 3.09, "r²SCAN": 2.68}, "its_width_at_0_K_eV": {"HSE06": 0.57, "DD-r²SCAN": 0.58, "HISS": 0.6, "r²SCAN": 0.54}, "absorbed_light_that_frees_the_carrier_eV": {"HSE06": 5.11, "DD-r²SCAN": 5.47, "HISS": 5.42, "r²SCAN": 4.5}, "doubts_on_the_cross_section": "In HSE06 the capture releases over three times its relaxation energy, where one vibration gives far too little, and other routes usually take over. The coupling along the line is very weak, as it is where symmetry forbids it, so other vibrations, or a band just past the edge, may carry the capture. An attractive centre often captures much faster through its hydrogen-like states.", "direct_multiphonon_cross_section_at_300_K_cm²": {"HSE06": "under 1e-24", "DD-r²SCAN": "under 1e-24", "HISS": "under 1e-24", "r²SCAN": "under 1e-24"}, "in_HSE06": {"coupling_eV_per_u½Å": 0.0002, "coupling_taken_at": "Sc_Hf–Ti_Hf(-1)", "Sommerfeld_factor_at_300_K": 30.0}}, "agreement_between_methods": {"the_level_lies": {"in the gap's upper half": "HSE06, DD-r²SCAN, HISS and r²SCAN"}, "the_lower_barrier_on_the_curves_is": {"the electron's": "HSE06, DD-r²SCAN, HISS and r²SCAN"}, "the_electron's_capture_is": {"inverted": "HSE06, DD-r²SCAN, HISS and r²SCAN"}, "the_hole's_capture_is": {"inverted": "HSE06, DD-r²SCAN, HISS and r²SCAN"}, "range_of_λ_among_the_hybrids_as_percent_of_its_mean": 10}, "atoms_in_HSE06": {"orbital_that_takes_the_carrier": "By Löwdin's projections at x = 0.5 and one k-point, which can make like atoms differ, it has 85% on Ti1 (mostly d), and 0% on the half of the atoms that is furthest from the defect.", "bonds_and_near_distances_that_change_most_Å_from_-1_to_-2": ["O1–Ti1 1.808 → 1.963", "O1–Sc1 2.155 → 2.044", "O2–Ti1 1.915 → 2.021", "Hf1–O1 2.162 → 2.061", "O7–Hf2 2.299 → 2.202", "O7–Ti1 2.122 → 2.212"], "columns": "atom | place at x = 0, in Å from the defect's middle | move to x = 1, in Å | moments at x = 0 and 1, in μB | Bader charges likewise", "nearest_atoms": ["Sc1 | -1.39 1.26 0.23 | 0.05 -0.02 0.01 | 0.00 0.00 | 2.18 2.17", "Ti1 | 1.39 -1.26 -0.23 | 0.06 -0.03 -0.03 | 0.00 0.88 | 2.41 2.09", "O1 | 0.39 0.07 0.48 | -0.01 0.10 0.03 | 0.00 0.01 | -1.24 -1.34", "O2 | -0.15 -2.38 -0.48 | -0.05 -0.06 -0.03 | 0.00 0.01 | -1.30 -1.34", "O3 | 0.77 -0.69 -2.04 | -0.01 0.02 -0.07 | 0.00 0.01 | -1.31 -1.34", "O4 | -0.21 2.77 -0.52 | -0.01 0.03 0.01 | 0.00 0.00 | -1.36 -1.36", "O5 | 3.00 -0.25 -1.15 | 0.07 0.04 -0.06 | 0.00 0.01 | -1.39 -1.41", "O6 | -0.62 1.92 2.09 | -0.01 0.01 0.04 | 0.00 0.00 | -1.36 -1.36", "O7 | 2.12 -2.71 1.14 | 0.02 -0.09 0.08 | 0.00 0.01 | -1.39 -1.40", "O8 | -2.06 -0.22 -1.20 | -0.01 0.00 0.00 | 0.00 0.00 | -1.41 -1.41", "O9 | -2.98 2.39 1.21 | -0.01 0.00 0.01 | 0.00 0.00 | -1.41 -1.42", "O10 | -2.51 -0.30 1.43 | -0.01 -0.01 0.00 | 0.00 0.00 | -1.40 -1.41", "O11 | -2.56 2.34 -1.44 | 0.00 0.00 -0.01 | 0.00 0.00 | -1.41 -1.41", "O12 | 2.66 -0.24 1.45 | 0.03 -0.01 0.00 | 0.00 0.01 | -1.39 -1.40", "Hf1 | 1.07 0.83 2.39 | -0.02 -0.02 -0.04 | 0.00 0.01 | 2.77 2.75", "Hf2 | 1.06 -4.33 2.39 | 0.01 0.00 0.00 | 0.00 0.00 | 2.76 2.76"]}, "curves_in_HSE06": {"columns": "x | Q in u½Å | the cell's energy in eV above its own minimum, of Sc_Hf–Ti_Hf(-1) | of Sc_Hf–Ti_Hf(-2). Brackets mark a point that the curve leaves out, as one charge's electrons are changing their state there or before it, and a dash one that wasn't obtained.", "points": ["-1.60 | -2.50 | 2.628 | –", "-1.22 | -1.89 | 1.423 | –", "-0.82 | -1.28 | 0.620 | (2.576)", "-0.42 | -0.66 | 0.153 | 1.625", "0.00 | 0.00 | 0.000 | 0.788", "0.25 | 0.39 | 0.050 | 0.438", "0.50 | 0.78 | 0.196 | 0.192", "0.75 | 1.17 | 0.430 | 0.047", "1.00 | 1.56 | 0.748 | 0.000", "1.43 | 2.23 | 1.474 | 0.135", "1.90 | 2.97 | 2.538 | 0.594", "2.40 | 3.73 | 3.905 | 1.397", "2.91 | 4.54 | 5.642 | 2.601"]}, "host_crystal": {"primitive_cell_Å": ["5.1136 0.0000 -0.0068", "0.0000 5.1816 0.0000", "-0.8647 0.0000 5.2237"], "supercell_matrix": [[-1, 2, -1], [1, 2, 1], [2, -1, -1]], "nearest_image_Å": 12.4, "means_over_directions_in_r²SCAN": {"optical_permittivity": 4.55, "static_permittivity": 17.6, "mean_longitudinal_optical_phonon_meV": 83}, "masses_of_one_band_and_valley_in_HSE06": {"electron": {"density_of_states": 1.6, "harmonic_mean": 1.3}, "hole": {"density_of_states": 3.1, "harmonic_mean": 2.7}}}, "notes_on_the_results": {"notes_with_values_in_HSE06_unless_they_name_another_method": ["In the search for starts this pair at -2 lay above its separated parts at every Fermi level, so there it isn't bound, and would last only while they can't move."]}, "run_times": ["HSE06 relaxation and search for lower electronic states in our DFT code, 3 runs (144 atoms): 30 to 52 s each on one H100.", "HSE06 in our DFT code: both charges' relaxations, the points of both curves, and the searches for lower electronic states (144 atoms): 314 s on one H100.", "HSE06 relaxation of the perfect supercell, and band edges in the primitive cell, in our DFT code (144 atoms): 19 s on one H200.", "HSE06 electron–phonon couplings with the band edges in our DFT code (144 atoms): 205 s on one H100.", "DD-r²SCAN in our DFT code: both charges' relaxations, the points of both curves, and the searches for lower electronic states (144 atoms): 377 s on one H100.", "DD-r²SCAN relaxation of the perfect supercell, and band edges in the primitive cell, in our DFT code (144 atoms): 17 s on one H200.", "HISS in our DFT code: both charges' relaxations, the points of both curves, and the searches for lower electronic states (144 atoms): 349 s on one H100.", "HISS relaxation of the perfect supercell, and band edges in the primitive cell, in our DFT code (144 atoms): 49 s on one H200.", "r²SCAN in our DFT code: both charges' relaxations, the points of both curves, and the searches for lower electronic states (144 atoms): 1,664 s on 32 vCPUs (AMD EPYC 9755).", "r²SCAN relaxation of the perfect supercell, and band edges in the primitive cell, in our DFT code (144 atoms): 20 s on 32 vCPUs (AMD EPYC)."]}